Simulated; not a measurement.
{"formula": "BeZnSi2P4", "space_group": "I-4", "property": "point defect", "of": {"defect": "Be vacancy"}, "method": {"name": "r²SCAN supercell at one k-point, searched from several starting structures in PBEsol, corrected for its size, and set against HSE06's band edges", "program": "VASP 6.6.1, with our DFT code for the band edges and the permittivity, and pydefect 0.10.1 for the correction", "known_error": "This sort of defect wasn't checked systematically, but donors' levels deeper than 0.1 eV were 0.4 eV from measured ones on average, and anion vacancies' 0.6 eV; formation energies were 0.5 eV off for Schottky and Frenkel pairs, nearly all in halides, and a like calculation of neutral oxygen vacancies was 0.8 eV off."}, "notes": ["Charges from +2 to −2 were calculated, in a supercell of 48 atoms whose images lie 9.8 Å apart. There, at one mean-value k-point, away from Γ, VASP relaxed 25 defect structures with PBEsol, and then, with r²SCAN, the best at each charge that the defect held. A relaxation stops, often at its first step in the second functional, once it is predicted to gain under 4 meV more in the first or 8 meV in the second, and that gain is counted. One that runs out of steps may have up to 50 meV left. The size correction (after Kumagai and Oba) uses a static permittivity of 10.5 to 10.8 by axis.", "At a charge of 0 or above, the vacancy's holes can bond the anions around it in many ways. So further starting structures brought those anions together, or moved one towards the empty site. The most promising new structures, if any, were also relaxed in r²SCAN, and count where it finds them clearly lower. A still lower one isn't ruled out.", "The remaining notes are on the crystal's structure and ground state.", "The gap in r²SCAN is typically 20 to 30% too narrow, by our tests."], "caution": "Some of these results are doubtful; see the notes after them.", "values": {"host_band_gap_eV": 1.97, "stable_charges": [2, -1, -2], "further_charges_may_be_stable": true, "transition_levels": [{"charges": "+2/-1", "above_valence_band_eV": 0.49, "below_conduction_band_eV": 1.48}, {"charges": "-1/-2", "above_valence_band_eV": 0.69, "below_conduction_band_eV": 1.28}], "formation_energy_with_fermi_level_at_valence_band_top_eV": {"+2": 1.71, "+1": 2.43, "0": 2.87, "-1": 3.19, "-2": 3.87}, "formation_energy_with_fermi_level_in_mid_gap_eV": 1.9, "growth_for_these_energies": {"favours_the_defect": "most", "chemical_potentials_from_elements_at_0_K_eV": {"Be": -1.34}, "in_equilibrium_with": ["the phases into which the crystal would decompose, in its place", "solid BeSiP₂ from the Materials Project", "solid SiP₂ from the Materials Project"]}, "opposite_growth": {"chemical_potentials_from_elements_at_0_K_eV": {"Be": -0.2}, "in_equilibrium_with": ["the phases into which the crystal would decompose, in its place", "elemental Zn", "solid BeSiP₂ from the Materials Project", "solid ZnSiP₂ from the Materials Project"], "adds_to_formation_energy_eV": 1.14}, "unpaired_electrons": {"+2": 0, "-1": 1, "-2": 0}, "capture_of_a_carrier": {"charge_before": 2, "captures": "electron", "zero_phonon_line_eV": 1.25, "relaxation_energy_eV": 0.21, "mean_phonon_energy_meV": 33, "huang_rhys_factor": 6.5, "classical_barrier_to_nonradiative_capture_eV": 1.24, "emission_peak_if_radiative_eV": 1.03, "emission_width_at_300_K_eV": 0.26}}, "structure": {"cell": {"a": 5.242, "c": 10.356}, "sites": [["Be", "2a", 0, 0, 0], ["Zn", "2c", 0, 0.5, 0.25], ["Si", "2b", 0, 0, 0.5], ["Si", "2d", 0, 0.5, 0.75], ["P", "8g", 0.2372, 0.2519, 0.8803]], "relaxed_in": "r²SCAN", "starting_structure": "a calculated one from the Open Quantum Materials Database"}, "ground_state": {"method": "r²SCAN", "program": "our DFT code", "energy_above_hull_meV_per_atom": 10, "magnetic_order": "none"}, "notes_on_the_results": {"notes": ["Aligned by the mean electrostatic potential, HSE06's valence-band top lies 0.33 eV below r²SCAN's, and its conduction-band bottom 0.07 eV above r²SCAN's, whose gap is 1.58 eV with the supercell's settings. Unless it is said below, a deep level stays put while those edges move, so its depth changes by that edge's shift.", "The level (+2/−1) takes more than one electron at once (negative U), and there the charge +1 lies 0.23 eV higher and 0 lies 0.18 eV higher. At a charge of −1 the hole has a wide orbital made of the band's own states, so that hole's energy is counted from the valence-band top, and moves with it from r²SCAN to HSE06.", "At a charge of −2, its 4 nearest P (at first 2.20 Å away) move about 0.05 Å inwards. At a charge of −1, with one unpaired electron, its 4 nearest P (at first 2.20 Å away) move about 0.05 Å inwards. At a charge of +2, one P atom nearby moves 2.1 Å, into the empty site, and then has 3 P at 2.21 to 2.28 Å.", "These energies put the crystal 10 meV per atom above its competing phases of other formulas, which is within the functional's error, so it is taken as level with them, which narrows the chemical potentials' range or fixes them.", "At a charge of +2 the defect can capture an electron from the conduction-band bottom, which frees 1.25 eV. The atoms then move, by 2.4 amu^½ Å in mass-weighted distance, and give 0.21 eV to phonons, so the emission peaks at 1.03 eV. By the forces that set off that motion, the phonons' mean energy is 33 meV, and so the Huang–Rhys factor is 6.5. That makes the band 0.20 eV wide at half its height in the cold, and 0.26 eV at 300 K. The two states' parabolas cross 1.2 eV up, which is the classical barrier to capture without light. Any error in HSE06's gap passes into these energies. This capture is at the level (+2/+1), 0.73 eV above the valence-band top and 1.25 eV below the conduction-band bottom. That isn't among the levels above, since the state at a charge of +1 misses being stable by 0.23 eV where it comes nearest. In that state, with one unpaired electron and 52% of the atoms' spin on two Si, one P atom nearby moves 2.1 Å, into the empty site, and then has 3 P at 2.25 to 2.31 Å. Stiff modes rule the phonons' mean energy, so the Huang–Rhys factor is a lower bound. In our tests in GaN, this method's emission peaks were 0.15 to 0.9 eV too low.", "With the Fermi level at the valence-band top, Si on Be's site and a distant vacancy of Si together cost 1.4 eV less, so there this vacancy may turn into such a pair.", "With the Fermi level less than 0.03 eV below the conduction-band bottom its energy is below zero, so it would form until it had pushed the Fermi level back.", "At a charge of +2 it has in effect become P on Be's site beside a vacancy of P. No barrier to that change was calculated, so a plain vacancy may persist, with other levels. Only the nearest neighbours are listed, so longer bonds may be left out."]}, "run_times": {"this_property": ["Our DFT code, r²SCAN single point (8 atoms, 75 k-points): 6 s on 4 vCPUs (AMD EPYC).", "Our DFT code, HSE06 single point with band energies (8 atoms, 75 k-points, bands at 4 k-points): 61 s on 16 vCPUs (AMD EPYC).", "Our DFT code, r²SCAN single point with band energies (8 atoms, 128 k-points, bands at 4 k-points): 9 s on 4 vCPUs (AMD EPYC).", "Our DFT code, r²SCAN DFPT Γ-point phonons, permittivity and Born charges with their ground state (8 atoms, 5×5×5 k-mesh, further k-points of its own for the field's response): 15 s on 16 vCPUs (AMD EPYC).", "pydefect, finite-size charge corrections, 23 runs: 2 to 3 s each on 4 vCPUs (AMD EPYC), summing to 56 s.", "Its runs, timed or not, include those on the perfect crystal, and any on an element, but not those behind its hull of competing phases."]}}